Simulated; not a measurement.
{"formula": "Ba2InAl7", "space_group": "P-4m2", "property": "electric field gradients and quadrupole couplings", "method": {"name": "r²SCAN", "program": "our DFT code", "known_error": "In our tests on 74 crystals, 83 quadrupole couplings of various elements lay typically 10% from the measured ones, and within 25% four times in five, though small ones can be far off."}, "notes": ["The gradients are for atoms at rest. Vzz is the tensor's principal value of largest size. A coupling is the size of eQVzz/h, for the isotope's tabulated quadrupole moment Q (Stone, IAEA, INDC(NDS)-0833, 2021). A site's number counts its element's sites in the structure's order.", "Spin–orbit coupling is left out, which can move the gradients at and beside In. In our tests it moved some heavy elements' by next to nothing, and Bi's in Bi₂Se₃ by over half."], "caution": "Some of these results are doubtful; see the notes after them.", "structure": {"cell": {"a": 4.636, "c": 11.36}, "sites": [["Ba", "2g", 0, 0.5, 0.254], ["In", "1a", 0, 0, 0], ["Al", "1b", 0.5, 0.5, 0], ["Al", "1c", 0.5, 0.5, 0.5], ["Al", "1d", 0, 0, 0.5], ["Al", "2g", 0, 0.5, 0.6278], ["Al", "2g", 0, 0.5, 0.8636]], "relaxed_in": "r²SCAN", "starting_structure": "a calculated one from the Alexandria database"}, "values": {"sites": {"Ba": {"Vzz_1e21_V_per_m2": 3.2, "asymmetry": 0.13, "isotope": "137Ba", "quadrupole_coupling_size_MHz": 18.3, "highest_NQR_line_MHz": 9.15}, "In": {"Vzz_1e21_V_per_m2": -10.5, "asymmetry": 0.0, "isotope": "115In", "quadrupole_coupling_size_MHz": 196, "highest_NQR_line_MHz": 32.7}, "Al1": {"Vzz_1e21_V_per_m2": -2.3, "asymmetry": 0.0, "Vzz_axis": "along c", "isotope": "27Al", "quadrupole_coupling_size_MHz": 8.15, "highest_NQR_line_MHz": 2.44}, "Al2": {"Vzz_1e21_V_per_m2": -2.15, "asymmetry": 0.0, "Vzz_axis": "along c", "isotope": "27Al", "quadrupole_coupling_size_MHz": 7.61, "highest_NQR_line_MHz": 2.28}, "Al3": {"Vzz_1e21_V_per_m2": -2.14, "asymmetry": 0.0, "Vzz_axis": "along c", "isotope": "27Al", "quadrupole_coupling_size_MHz": 7.58, "highest_NQR_line_MHz": 2.27}, "Al4": {"Vzz_1e21_V_per_m2": -0.33, "asymmetry": 0.13, "Vzz_axis": "along c (towards a neighbouring Al)", "isotope": "27Al", "quadrupole_coupling_size_MHz": 1.18, "highest_NQR_line_MHz": 0.351}, "Al5": {"Vzz_1e21_V_per_m2": -0.72, "asymmetry": 0.61, "Vzz_axis": "along c (towards a neighbouring Al)", "isotope": "27Al", "quadrupole_coupling_size_MHz": 2.56, "highest_NQR_line_MHz": 0.723}}}, "ground_state": {"method": "r²SCAN", "program": "our DFT code", "energy_above_hull_meV_per_atom": 11, "magnetic_order": "none"}, "repeats": [{"of": "a calculation of field gradients", "report": ["Electric field gradients at Al, by VASP in r²SCAN, for the crystal at rest. Vzz is the tensor's principal value of largest size, in 10²¹ V/m², and η its asymmetry. C_Q is the size of eQVzz/h, for ²⁷Al, which has spin 5/2 and Q = +146.6 mb. Every atom is held where it was in our DFT code's calculation of the field gradients.", "Al1: Vzz = −2.27 along c and η = 0, so ²⁷Al has C_Q = 8.04 MHz and its highest NQR line at 2.41 MHz.", "Al2: Vzz = −2.16 along c and η = 0, so ²⁷Al has C_Q = 7.67 MHz and its highest NQR line at 2.30 MHz.", "Al3: Vzz = −2.16 along c and η = 0, so ²⁷Al has C_Q = 7.64 MHz and its highest NQR line at 2.29 MHz.", "Al4: Vzz = −0.35 along c (towards a neighbouring Al) and η = 0.13, so ²⁷Al has C_Q = 1.25 MHz and its highest NQR line at 0.373 MHz. A coarser mesh of k-points changes it by 5%.", "Al5: Vzz = −0.74 along c (towards a neighbouring Al) and η = 0.46, so ²⁷Al has C_Q = 2.61 MHz and its highest NQR line at 0.754 MHz.", "Of these sites Al1 counts, since its gradient is the largest.", "Vzz at other sites: Ba +3.00, In −10.0.", "Spin–orbit coupling is left out, which can move the gradients at and beside In.", "In our tests in r²SCAN, gradients of over 10²¹ V/m² differed between the two codes by 2.5% in the median, and by 14% or more at one site in ten.", "The number of sites follows from the structure, which the repeat holds, so it isn't checked."]}], "notes_on_the_results": {"notes": ["At Al4, a coarser mesh of k-points changes the gradient by 5%.", "By Löwdin's projections, Al1's p orbital along the axis of Vzz holds 0.78 electrons, and the two across it 0.61 each on average; Al2's p orbital along the axis of Vzz holds 0.78 electrons, and the two across it 0.64 each on average; Al3's p orbital along the axis of Vzz holds 0.78 electrons, and the two across it 0.63 each on average. These counts move charge from anions to cations, so they compare only between sites with like neighbours, and to about 0.03 electron. In our tests an imbalance of under 0.2 electron followed the gradient poorly.", "At Ba and In, a coarser mesh of k-points may change the gradient by up to a quarter, or by 0.04 × 10²¹ V/m² where it is small."]}, "run_times": {"this_property": ["Our DFT code, r²SCAN single point with electric field gradients, 2 runs (10 atoms): 6 s (768 k-points) and 10 s (1,620 k-points) on 16 vCPUs (AMD EPYC).", "Our DFT code, r²SCAN single point (10 atoms, 384 k-points): 24 s on 4 vCPUs (AMD EPYC).", "Together these used 5.9 vCPU-minutes."]}}